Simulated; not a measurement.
{"film": "amorphous In–Ga oxide (In:Ga = 1:1)", "defect": "one added H", "method": "Plane-wave PAW DFT in VASP 6.6.1, with the potentials In_d, Ga_d_GW, Zn, O and H, at 450 eV, in a periodic amorphous cell of about 72 metal atoms, made self-consistent at the one k-point (¼, ¼, ¼). Each run begins with a rough one in PBEsol, which in a charged cell gives a BRMIX warning, as it starts from neutral atoms. Every run is a single point at a structure that r²SCAN relaxed in our DFT code, in a cell that a learned potential had quenched. A defect's structure is a minimum from a search about one site. It needn't be the lowest there, nor its charge the stable one. The cell has one defect for about 100 O, and a uniform background cancels any charge. Its O are matched to the perfect film's by the least movement, which also names any vacant site, and a distance from the defect is from the nearest of that site and its H. r²SCAN and LAK are meta-GGAs, and HSE06 is a screened hybrid. A shift is a core electron's binding energy, as XPS sees it, less its element's mean in the perfect cell. An initial-state shift has no hole, and is that of the depth of r²SCAN's 1s level, for the metals too. A shift with the hole comes from the cost in total energy of taking an electron from one atom's O 1s, In 3d, Ga 2p or Zn 2p shell and out of the cell, while the valence electrons relax, without spin, and the atoms and the other core electrons are held. That cost less the 1s level's depth is set against its mean over eight O, or two atoms of that metal, drawn at random from the perfect cell, and the difference is added to the initial-state shift. A defect's cell is aligned with the perfect one on the levels of the half of the atoms that lie furthest from the defect. The atoms described are any hydroxyl's O, the nearest metal to any H on metal and, where electrons are trapped, the nearby metal or pair of metals whose spheres gain most s electrons in r²SCAN. Beside an H, those must also match the metals that hold the electrons in our DFT code. If that leaves no O or no metal, the most changed one is added, which is that within 4 Å whose 1s level the defect moves most, up or down. In, Ga and Zn count as bonded to O within 2.65, 2.35 and 2.5 Å, and to H within 2.45, 2.2 and 2.25, and H to O within 1.3.", "film's_making": "The film is modelled by 8 cubic, periodic and stoichiometric cells of 180 atoms, with no surface and no hydrogen of their own. A learned potential cooled each from a melt, at 10 K/ps from 1,900 to 700 K, at no pressure. r²SCAN relaxed the cells to zero pressure, though a cube keeps a shear stress of about 1 GPa, and aged them: it put a vacancy (neutral, and +2) or a proton at each O, or a hydride beside each metal atom, relaxed, undid that and relaxed again, and kept any form that was over 0.04 eV lower with no O–O or metal–metal bond. A wider search can still find lower ones. A sputtered or ALD film isn't made so, and its structure may differ.", "known_errors": "An initial-state shift can have the wrong sign beside a defect: in our first 450 or so defects, r²SCAN's hole added 0.4 to 1.0 eV at a hydroxyl, and took 0.3 to 1.0 eV from a metal with trapped electrons, 0.2 ± 0.1 from a hydride's metal and 0.1 ± 0.2 from an O beside a vacancy. Beside a charged defect that was alone, with no free carriers, the shifts would be roughly 0.2 eV higher for each positive charge and lower for each negative one, which can be 100% of them, and that isn't added. The few drawn atoms leave the zero of the shifts with a hole unsure by about 0.04 eV, or 8% of a shift of 0.5 eV. In five defects' cells, a cutoff of 600 eV or four k-points moved r²SCAN's shifts by at most 0.01 eV, or 2% of their mean size. Between gases, such shifts were within about 5% of those of PySCF with all electrons, though each metal had only two or three gases. No larger cell was tried, and no second code has repeated a film.", "lab_check": "Against hydroxyls' measured O 1s shifts in eight crystalline hydroxides and oxyhydroxides, r²SCAN's were 14% (0.16 eV) off on average, mostly too small, which passes our bar of 25%. LAK's and HSE06's were 12% off. In amorphous InGaZnO₄, ZnGa₂O₄ and ZnAl₂O₄, seven separations of O 1s from a metal's line, less the same in that metal's own oxide, were 92% (0.23 eV) off in r²SCAN, which misses that bar, though the sources themselves scatter by 0.1 to 0.3 eV. The shifts of metal–metal bonds in GaSe and InSe had the right sign and were 33% too small, but are too few for a test. No shift at a vacancy or a hydride was checked.", "series": "XPS shifts: added H atoms in amorphous In–Ga oxide (In:Ga = 1:1)", "cell": {"name": "cell 3, site 133", "atoms_with_no_defect": "In36 Ga36 O108", "side_Å": 13.2, "film's_density_g/cm³": 6.02}, "charge": "+1", "hydrogen_is": "a hydroxyl", "atoms_within_4_Å_of_the_defect_or_described_below,_by_their_numbers_in_this_cell,_xyz_in_Å": "H 180: 0.00 0.00 0.00; O 155: 0.27 0.14 -0.93; O 175: 0.60 0.24 1.67; Ga 71: 2.07 0.89 0.78; In 17: 0.19 2.13 -1.69; In 22: 0.74 -1.50 -2.19; O 116: 1.74 2.48 -0.13; Ga 38: -0.10 1.61 2.66; O 89: 3.12 0.00 -0.42; O 133: -0.07 -2.77 1.67; O 144: -0.83 -2.84 -1.36; O 82: -1.91 2.27 -1.50; Ga 61: -2.45 -2.15 -0.75; O 151: -3.00 -0.52 -1.50; O 141: -2.55 -2.12 1.11; O 152: 2.10 -2.72 -0.88; O 157: -0.76 -0.65 -3.48; In 26: 1.13 -1.81 2.99; Ga 43: 3.32 -1.76 0.16; O 135: -0.24 3.31 1.82; O 92: 2.96 -1.63 1.97; O 154: -1.67 1.04 3.43", "atoms": [{"line": "O 1s of atom 155", "is": "a hydroxyl's O", "neighbours_(and_how_many_O_each_metal_has)": "In at 2.13 Å (6 O), In at 2.13 Å (5 O); H at 0.982 Å", "from_the_defect_Å": 0.98, "in_the_perfect_film": "Ga at 1.93 Å (5 O), In at 2.02 Å (5 O), In at 2.13 Å (6 O)", "moved_from_there_Å": 0.61, "initial-state_shift_in_r²SCAN_eV": 0.4, "of_which_the_change_from_the_perfect_film_eV": 0.86, "shift_with_the_hole_eV": {"r²SCAN": 1.03, "LAK": 1.17, "HSE06": 1.03}}, {"line": "In 3d of atom 17", "is": "the most changed metal within 4 Å", "neighbours": "O at 2.03, 2.12, 2.13, 2.23 and 2.29 Å; nearest metal Ga at 3.09 Å", "from_the_defect_Å": 2.73, "in_the_perfect_film": "O at 2.02, 2.02, 2.10, 2.21 and 2.49 Å; nearest metal Ga at 3.12 Å", "moved_from_there_Å": 0.43, "initial-state_shift_in_r²SCAN_eV": 0.26, "of_which_the_change_from_the_perfect_film_eV": 0.46, "shift_with_the_hole_eV": {"r²SCAN": 0.26, "LAK": 0.28, "HSE06": 0.28}}], "other_atoms_within_4_Å": {"columns": "the atom (and its neighbours), its distance from the defect in Å, its initial-state shift in r²SCAN, and the change in that from the perfect film, in eV", "rows": ["O 175 (InGa2) 1.79 0.00 0.36", "Ga 71 (4 O, was 5 O) 2.38 0.02 0.30", "In 22 (6 O) 2.76 -0.24 -0.08", "O 116 (InGa2, was Ga3) 3.03 0.36 0.51", "Ga 38 (4 O) 3.12 0.02 0.09", "O 89 (InGa2) 3.15 0.21 0.32", "O 133 (In2Ga) 3.23 -0.57 0.05", "O 144 (In3Ga) 3.25 0.46 -0.10", "O 82 (In2Ga2) 3.32 0.06 -0.04", "Ga 61 (4 O) 3.34 0.19 -0.01", "O 151 (InGa2) 3.39 0.54 0.11", "O 141 (Ga3) 3.50 0.44 -0.03", "O 152 (In3Ga) 3.55 0.56 -0.04", "O 157 (In2Ga, was In3Ga) 3.62 -0.58 -0.34", "In 26 (6 O) 3.68 -0.33 -0.05", "Ga 43 (4 O) 3.76 0.13 0.14", "O 135 (InGa2) 3.79 0.30 0.12", "O 92 (In2Ga) 3.91 0.07 0.22", "O 154 (InGa2) 3.95 0.25 -0.10"]}, "initial-state_shifts_in_r²SCAN_of_the_cell's_107_O_other_than_a_hydroxyl's": {"mean_change_from_the_perfect_film_of_the_13_within_4_Å_eV": 0.08, "greatest_eV": {"here": 0.87, "at_the_same_sites_in_the_perfect_film": 0.81}, "number_over_+0.8_eV": {"here": 1, "at_the_same_sites_in_the_perfect_film": 1}}, "rough_addition_to_the_shifts_beside_the_defect_if_it_were_alone,_with_no_background_or_free_carriers,_as_a_point_charge_in_the_film's_calculated_static_permittivity_eV": 0.2, "mean_seconds_for_one_hole_on_16_vCPUs,_with_the_last_two_starting_from_r²SCAN's_orbitals": {"the start in PBEsol": 326, "r²SCAN": 568, "LAK": 712, "HSE06": 3846}, "run_times": ["r²SCAN ground state, with core levels and field gradients, in VASP, 2 runs (180 to 181 atoms): 465 to 501 s each on 16 vCPUs (AMD EPYC, Intel Xeon).", "single points with a core hole in r²SCAN, then LAK, then HSE06, in VASP, 2 runs (181 atoms): 5,310 to 5,597 s each on 16 vCPUs (AMD EPYC).", "LAK ground state, with core levels and field gradients, in VASP (181 atoms): 761 s on 16 vCPUs (Intel Xeon).", "HSE06 ground state, with core levels and field gradients, in VASP (181 atoms): 4,273 s on 16 vCPUs (Intel Xeon)."]}